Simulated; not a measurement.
{"fragment": "CN", "formula": "CN", "face": "ZrSi₂(021)", "about": "Part of a network of reactions for the thermal atomic layer deposition of ZrSi2 on itself. The slab was cut from the crystal at rev-vdW-DF2's lattice (a = 3.698, b = 14.789, c = 3.674 Å), and is 8.9 Å thick, with its lowest 56% of atoms held and Si outermost. In rev-vdW-DF2 it had the lowest surface energy, by only 2.8%, of 36 endings of 9 low-index faces that aren't polar, each in its smallest cell, at chemical potentials midway between those of the film's equilibria with its two neighbouring solids. In rev-vdW-DF2's tests of this slab with Cl, CO and an adatom, a finer k-mesh than the energies' moved an energy of adsorption by up to 0.02 eV (1.3%), a wider cell (where the site was the same) by 0.03 eV (2.3%), and more held layers by 0.10 eV (7.1%), where the percentages are of those energies' mean size. By rev-vdW-DF2's static energies this ending would take up more Si even at the film's Si-poor limit, so a lone fragment here binds to a face that would probably be partly covered.", "method": "Plane-wave PAW DFT. rev-vdW-DF2 made the structures and vibrations, from starts that learned potentials proposed, and r²SCAN+rVV10, optB88-vdW and RPBE are single points on those structures. optB88-vdW is close kin to rev-vdW-DF2, so their agreement shows little, and RPBE has no dispersion, so it binds large fragments too weakly. A star marks what is adsorbed. Each fragment is alone in its cell on a clean face, where a film that grows is crowded and rough. Energies are electronic, with no zero-point energy unless they say so. The slab is Zr18Si36, with its lowest 30 atoms held, in a cell of 0.92 nm² by 22.5 Å, with a dipole correction. Its k-mesh is 2×2 shifted for structures and 3×3 for energies, which are extrapolated from a Gaussian smearing of 0.2 eV. Each energy had a search for lower electronic states. rev-vdW-DF2's also tested for a magnet, and the other methods have spin only where it found one. Free molecules and solids were relaxed in rev-vdW-DF2 too, in cells and meshes of their own, and each method has one cutoff for them and the slab. Atoms count as bonded within 1.22 times the sum of their covalent radii plus 0.1 Å, and hollows of different stacking aren't told apart. Wavenumbers are with the slab held still, so by the reduced mass the stretch of a bond to one of its atoms is too low, by up to about half where that atom is much the lighter.", "search": "The learned potential PET-MAD relaxed 40 starts, which were made by docking it at random sites. It then tried 16 changes to the lowest. Another learned potential relaxed 48 more starts. DFT relaxed 5 of the proposed structures.", "known_errors": ["Against 9 binding energies of H, O and small molecules on Ru, Rh and Ir, derived from measurements, the mean absolute error was 0.33 eV (29% of the mean size) in rev-vdW-DF2, 0.49 (43%) in r²SCAN+rVV10, 0.33 (29%) in optB88-vdW and 0.29 (25%) in RPBE. In rev-vdW-DF2, all of them were too strong. RPBE's error is mostly that of NH₃ and two alkanes, which it binds too weakly or not at all. In rev-vdW-DF2, 7 differences between them of over 0.2 eV (0.61 on average) were 25% off, and 100% had the right sign. So rev-vdW-DF2 missed our pass mark (0.2 eV and 25%, with differences under 50% off and 85% right in sign). Trends between faces are barely tested. No measured case had a halogen, a precursor or a large ligand, or was on Mo or a compound.", "A random 75 early fragments were searched again, about three times as hard and from another seed. In rev-vdW-DF2 that found a state over 0.1 eV lower (3% of a mean formation energy) in 6 of them, by at most 0.8 eV. The larger ones among them had had about 50 to 65 starts on PET-MAD, where later ones have 112."], "formation_energy_eV": {"reaction": "CH4(g) + NH3(g) → CN* + 3.5 H2(g)", "rev-vdW-DF2": 1.86, "r²SCAN+rVV10": 2.13, "optB88-vdW": 1.74, "RPBE": 2.35, "range": "0.61 eV, 30% of their mean size (0.39 eV without RPBE)", "signs": "agree"}, "in_rev-vdW-DF2": {"bonded": "C to 1 Si and 1 Zr; N to 1 Zr", "bonds_to_the_slab_Å": {"C1–Si(s)": [1.84], "C1–Zr(s)": [2.46], "N2–Zr(s)": [2.47]}, "own_bonds_Å": {"C1–N2": 1.19}, "bader_charge_e": -1.08, "bader_charges_e": {"C1": 0.11, "N2": -1.19}, "work_function_eV": {"clean": 4.95, "with_it": 5.17}, "d_band_centre_of_the_bonded_atoms_when_clean_eV": 1.31, "largest_move_of_a_slab_atom_Å": 0.28, "wavenumbers_cm-1": "103 205 319 393 462 1952", "poses_and_their_eV_above_it_on_the_structures_mesh": [["C to 1 Si and 1 Zr; N to 1 Zr", 0.0], ["C to 1 Si and 2 Zr; N to 1 Si and 1 Zr", 0.4], ["C to 2 Zr; N to 1 Si and 1 Zr", 0.41], ["C to 1 Zr; N to 1 Si and 1 Zr", 0.45], ["C to 1 Si and 2 Zr; N to 1 Si and 2 Zr", 0.5]], "structure_Å": "C1 0.00 0.00 0.81; N2 -0.87 0.58 1.38; Zr(s) -1.38 0.92 -1.01; Si(s) 0.99 -0.66 -0.59"}, "run_times": ["a search for a fragment's poses with the learned potential PET-MAD (56 atoms): 157 s on 16 vCPUs (Intel Xeon).", "relaxations with a learned potential, and not DFT (56 atoms): 7 s on one shared H100.", "rev-vdW-DF2 relaxation of a slab, 6 runs (54 to 56 atoms): 18 to 95 s each on 16 vCPUs (AMD EPYC, Intel Xeon).", "rev-vdW-DF2 single point on a slab, with a search for lower electronic states, 3 runs (54 to 56 atoms): 11 to 236 s each on 16 vCPUs (AMD EPYC, Intel Xeon).", "r²SCAN+rVV10 single point on a slab, with a search for lower electronic states, 2 runs (54 to 56 atoms): 40 to 68 s each on 16 vCPUs (AMD EPYC, Intel Xeon).", "optB88-vdW single point on a slab, with a search for lower electronic states, 2 runs (54 to 56 atoms): 41 to 50 s each on 16 vCPUs (AMD EPYC, Intel Xeon).", "RPBE single point on a slab, with a search for lower electronic states, 2 runs (54 to 56 atoms): 12 to 18 s each on 16 vCPUs (AMD EPYC, Intel Xeon).", "rev-vdW-DF2 force constants of an adsorbate by finite differences in the DFT code (56 atoms): 106 s on 16 vCPUs (AMD EPYC)."]}